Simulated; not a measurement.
{"formula": "MnPaI6", "space_group": "C2/m", "property": "effective masses", "method": {"name": "r²SCAN+U+rVV10 without spin–orbit coupling or phonons, as the bare bands' conductivity masses, averaged over each edge's carriers at 300 K", "program": "The DFT code and BoltzTraP2 26.3.1"}, "notes": ["A carrier's mass is the harmonic mean over directions.", "The distance to the next band is the least at one k-point, among the states within 0.1 eV of the edge.", "A density-of-states mass is that of one band with both spins which would hold as many carriers.", "The moments are held in their order, which a real crystal may have lost at 300 K. Another order, even of nearly the same energy, can halve or double a heavy mass.", "Values are capped at 50 mₑ. A heavier mass is only rough, and the interpolation's noise can make it far too light.", "These masses can depend strongly on the U, and with the same U two codes differed by a quarter in one of our tests. Real carriers in such a crystal may hop as small polarons, which are left out.", "In reality an actinide's 5f bands are much changed by spin–orbit coupling and by correlation, which are left out, so the figures for any edge that is made of them are only a rough guide.", "Coordinates of k are in the reciprocal axes of the conventional cell.", "The remaining notes are on the crystal's structure and ground state.", "Few compounds of Pa have been made, so a missing competing phase is likelier than usual.", "A partly filled 5f shell has several states in r²SCAN, and a calculation can end in one that is up to 0.1 eV per atom above the lowest, with another gap and another ranking of the magnetic orders.", "r²SCAN puts the filled 5f levels of protactinium too high and the empty ones too low, so the real gap may be much wider than r²SCAN's, as it was by 1.5 to 2 eV in our tests of three dioxides.", "With spin–orbit coupling a gap in r²SCAN+U+rVV10 is usually too narrow, so it needn't be nearer the real one than the gap without.", "r²SCAN+U+rVV10 can choose the wrong magnetic order, or give one to a crystal that really has none."], "caution": "Some of these results are doubtful; see the notes after them.", "values": {"electron_mass_mₑ": 6.7, "electron_masses_by_direction_mₑ": {"at 15° from the normal to the bc plane": 4.4, "at 15° from c": 5.1, "along b": 38}, "electron_mass_within_layers_mₑ": 4.8, "electron_density_of_states_mass_mₑ": 5.3, "effective_density_of_conduction_states_at_300_K_per_cm3": 3e+20, "conduction_bottom_at": "near k = (0.32, 0.03, −0.27)", "distance_to_the_next_conduction_band_of_its_spin_eV": 0.0, "distance_to_the_conduction_bottom_of_the_other_spin_eV": 0.47, "hole_mass_mₑ": "over 50", "hole_masses_by_direction_mₑ": {"along b": "over 50", "at 2° from the normal to the bc plane": "over 50", "at 2° from c": "over 50"}, "hole_mass_within_layers_mₑ": "over 50", "hole_density_of_states_mass_mₑ": 22, "effective_density_of_valence_states_at_300_K_per_cm3": 2.6e+21, "valence_top_at": "zone-boundary point k = (0, 0, 0.5)", "distance_to_the_next_valence_band_of_its_spin_eV": 1.03, "distance_to_the_valence_top_of_the_other_spin_eV": 1.17}, "structure": {"cell": {"a": 7.305, "b": 12.788, "c": 7.31, "beta": 109.58}, "sites": [["Mn", "2a", 0, 0, 0], ["Pa", "2d", 0, 0.5, 0.5], ["I", "4i", 0.2509, 0, 0.7524], ["I", "8j", 0.2361, 0.1639, 0.2396]], "relaxed_in": "r²SCAN+U+rVV10 (U = 1.7 eV on Mn)", "starting_structure": "a calculated one from the Alexandria database"}, "ground_state": {"method": "r²SCAN+U+rVV10", "program": "dft", "energy_above_hull_meV_per_atom": 30, "magnetic_order": "ferromagnetic", "kind_of_order_is_decided_in_this_method": false}, "notes_on_the_results": {"notes": ["The valence band comes within 0.02 eV of its top at a point near k = (0.32, 0.03, −0.27) too.", "Holes, whose edge lies at the zone-boundary point k = (0, 0, 0.5): 850 mₑ along b, 1100 at 2° from the normal to the bc plane and 2200 at 2° from c, with a harmonic mean of 1200. Within the layers the mass runs from 1100 mₑ at 2° from the normal to the bc plane to 2200 at 2° from c, with a harmonic mean of 1500. Their band comes within 0.02 eV of that edge at a point near k = (0.32, 0.03, −0.27), where the gap counts as direct. Their density-of-states mass, that of one band with both spins which would hold as many carriers as all their valleys do, is 21.8 mₑ. At the edge's own wavevector, the next band of its spin lies 1.34 eV lower. Among the states within 0.1 eV of the edge, that vertical distance falls to about 1.03 eV. The other spin's edge lies about 1.17 eV lower.", "HSE06 puts the conduction bottom at zone-boundary point k = (0, 1, 0), so the electrons' masses may differ from these.", "HSE06 puts the valence top at zone-boundary point k = (0, 1, 0), so the holes' masses may differ from these.", "The gap of these bands, 1.04 eV, is well under HSE06's, 2.95, so their edges may be other states than the real ones, or have other shapes.", "The remaining notes are on the crystal's structure and ground state.", "The ground state's moments on protactinium are the spins alone, without the orbital moments that spin–orbit coupling brings. The real moments on protactinium, and their order, may be quite different, or they may vanish.", "The magnetic order is undecided, since the lowest states are too close to rank with confidence."], "on_the_method": {"known_error": "We have no test on magnets or on bands as narrow as its electrons' and holes', whose masses depend strongly on the functional and the U, and whose real carriers often hop as small polarons."}}, "run_times": {"this_property": ["r²SCAN+U+rVV10 single point with band energies, 6 runs (8 atoms, 150 k-points, spin-polarised): from 40 s (bands at 63 k-points) to 55 s (bands at 320 k-points) on 16 vCPUs (AMD EPYC), summing to 4.7 min.", "BoltzTraP2, band interpolation and Boltzmann transport (8 atoms, 6 bands, 531 irreducible k-points): 7 s on 4 vCPUs (AMD EPYC).", "Together these used 76 vCPU-minutes."]}}